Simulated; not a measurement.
{"formula": "AgPt2Te3", "space_group": "P-3m1", "property": "electric field gradients and quadrupole couplings", "method": {"name": "r²SCAN", "program": "dft", "known_error": "These runs use's own PAW data, which differ from the ground state's."}, "notes": ["The gradients are for atoms at rest. Vzz is the tensor's principal value of largest size. A site's number counts its element's sites in the structure's order.", "Spin–orbit coupling is left out, which can move the gradients at and beside Pt and Te. In our tests it moved some heavy elements' by next to nothing, and Bi's in Bi₂Se₃ by over half.", "The remaining notes are on the crystal's structure and ground state.", "r²SCAN puts Cu's and Ag's filled d levels too high, so such a compound's gap is typically 0.6 to 1.1 eV too narrow, and can close."], "caution": "Some of these results are doubtful; see the notes after them.", "values": {"sites": {"Ag": {"Vzz_1e21_V_per_m2": -1.22, "asymmetry": 0.0}, "Pt1": {"Vzz_1e21_V_per_m2": 11.1, "asymmetry": 0.0, "Vzz_axis": "along c"}, "Pt2": {"Vzz_1e21_V_per_m2": 25.3, "asymmetry": 0.1, "Vzz_axis": "towards a neighbouring Ag"}, "Te": {"Vzz_1e21_V_per_m2": -14.7, "asymmetry": 0.93}}}, "structure": {"cell": {"a": 7.964, "c": 5.371}, "sites": [["Ag", "2d", "1/3", "2/3", 0.3173], ["Pt", "1a", 0, 0, 0], ["Pt", "3e", 0.5, 0, 0], ["Te", "6i", 0.174, 0.826, 0.7532]], "relaxed_in": "r²SCAN", "starting_structure": "a calculated one from the Alexandria database"}, "ground_state": {"method": "r²SCAN", "program": "dft", "energy_above_hull_meV_per_atom": 23, "magnetic_order": "none"}, "notes_on_the_results": {"notes": ["By Löwdin's projections in the DFT code, Pt1's d orbitals hold 8.94 electrons, and dxy + dx²−y² − (dxz + dyz)/2 − dz² is −0.05, with z along the axis of Vzz; Pt2's d orbitals hold 9.08 electrons, and dxy + dx²−y² − (dxz + dyz)/2 − dz² is −0.36, with z along the axis of Vzz. These counts move charge from anions to cations, so they compare only between sites with like neighbours, and to about 0.03 electron. A positive imbalance makes Vzz more positive, but uneven p orbitals, which aren't counted, often outweigh it.", "The gradient at Pt1 and Pt2 is what is left of large parts that cancel.", "At Ag and Te, a coarser mesh of k-points may change the gradient by up to a quarter, or by 0.04 × 10²¹ V/m² where it is small.", "We haven't compared a gradient at Pt1 and Pt2 with measurement, so the known error doesn't cover it.", "Where the asymmetry is near 1, Vzz's sign and axis say little."]}, "run_times": {"this_property": ["r²SCAN single point with electric field gradients (12 atoms, 768 k-points): 2.2 min on 4 vCPUs (Intel Xeon).", "r²SCAN single point with electric field gradients on a coarser k-mesh as a check (12 atoms, 432 k-points): 1.9 min on 4 vCPUs (Intel Xeon).", "r²SCAN single point (12 atoms, 432 k-points): 10 s on 16 vCPUs (AMD EPYC).", "Together these used 19 vCPU-minutes."]}}